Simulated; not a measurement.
{"series": "CH2C(O)CHC(CH)O*, on the clean faces of conductors", "what_changes": "the face", "about": "These values are gathered from the members' own records, and the series may have further members that aren't given here. A pair of members is compared in the methods that have both. The methods disagree on it if two put it in opposite orders, each by more than any stated margin, and it's otherwise too close to tell if one is within that margin. Signs are counted likewise. A percentage is null where the mean size is within the margin. Agreement between methods doesn't show that they're right.", "quantities": [{"quantity": "the energy of 5 CH4(g) + 2 H2O(g) → CH2C(O)CHC(CH)O* + 10 H2(g), in eV", "methods_and_checks": ["Plane-wave PAW DFT. rev-vdW-DF2 made the structures and vibrations, from starts that learned potentials proposed, and r²SCAN+rVV10, optB88-vdW and RPBE are single points on those structures. optB88-vdW is close kin to rev-vdW-DF2, so their agreement shows little, and RPBE has no dispersion, so it binds large fragments too weakly. A star marks what is adsorbed. Each fragment is alone in its cell on a clean face, where a film that grows is crowded and rough. Energies are electronic, with no zero-point energy unless they say so. Against 9 binding energies of H, O and small molecules on Ru, Rh and Ir, derived from measurements, the mean absolute error was 0.33 eV (29% of the mean size) in rev-vdW-DF2, 0.49 (43%) in r²SCAN+rVV10, 0.33 (29%) in optB88-vdW and 0.29 (25%) in RPBE. In rev-vdW-DF2, all of them were too strong. RPBE's error is mostly that of NH₃ and two alkanes, which it binds too weakly or not at all. In rev-vdW-DF2, 7 differences between them of over 0.2 eV (0.61 on average) were 25% off, and 100% had the right sign. So rev-vdW-DF2 missed our pass mark (0.2 eV and 25%, with differences under 50% off and 85% right in sign). Trends between faces are barely tested. No measured case had a halogen, a precursor or a large ligand, or was on Mo or a compound."], "members": [{"member": "Co(0001)", "note": "It changes the cell's moment by -1.7 μB in rev-vdW-DF2, but by +0.5 in r²SCAN+rVV10, so their magnetic states may differ.", "rev-vdW-DF2": 5.62, "r²SCAN+rVV10": 6.07, "optB88-vdW": 5.67, "RPBE": 8.54}, {"member": "Ir(100)", "rev-vdW-DF2": 4.39, "r²SCAN+rVV10": 4.73, "optB88-vdW": 4.42, "RPBE": 7.01}, {"member": "Mo(111)", "rev-vdW-DF2": 3.24, "r²SCAN+rVV10": 3.71, "optB88-vdW": 3.15, "RPBE": 5.59}, {"member": "Mo(321)", "rev-vdW-DF2": 2.46, "r²SCAN+rVV10": 2.84, "optB88-vdW": 2.49, "RPBE": 5.23}, {"member": "Pt(111)", "rev-vdW-DF2": 6.02, "r²SCAN+rVV10": 6.42, "optB88-vdW": 5.97, "RPBE": 8.37}, {"member": "Rh(100)", "rev-vdW-DF2": 4.66, "r²SCAN+rVV10": 5.0, "optB88-vdW": 4.62, "RPBE": 7.28}, {"member": "Rh(111)", "rev-vdW-DF2": 5.54, "r²SCAN+rVV10": 6.03, "optB88-vdW": 5.47, "RPBE": 7.88}, {"member": "Rh(211)", "rev-vdW-DF2": 4.75, "r²SCAN+rVV10": 5.1, "optB88-vdW": 4.7, "RPBE": 7.46}, {"member": "Ru(0001)", "rev-vdW-DF2": 4.69, "r²SCAN+rVV10": 5.15, "optB88-vdW": 4.74, "RPBE": 7.39}, {"member": "Ru(10-11)", "rev-vdW-DF2": 4.04, "r²SCAN+rVV10": 4.46, "optB88-vdW": 4.11, "RPBE": 6.87}, {"member": "RuAl(110)", "rev-vdW-DF2": 4.8, "r²SCAN+rVV10": 5.33, "optB88-vdW": 4.74, "RPBE": 7.27}], "agreement": {"margin": 0.05, "all methods but RPBE": {"on_each_member's_sign": {"agree": 11, "disagree": 0}, "on_each_pair's_order": {"agree": 50, "disagree": 0, "too_close_to_tell": 5}}, "all methods": {"on_each_member's_sign": {"agree": 11, "disagree": 0}, "on_each_pair's_order": {"agree": 48, "disagree": 3, "too_close_to_tell": 4}}, "r²SCAN+rVV10 against rev-vdW-DF2": {"on_each_member's_sign": {"agree": 11, "disagree": 0}, "on_each_pair's_order": {"agree": 51, "disagree": 0, "too_close_to_tell": 4}, "mean_difference": 0.421, "mean_absolute_difference_as_percent_of_the_mean_size": 9.2, "mean_absolute_difference_in_changes_between_members_as_percent_of_their_mean_size": 6.5}, "optB88-vdW against rev-vdW-DF2": {"on_each_member's_sign": {"agree": 11, "disagree": 0}, "on_each_pair's_order": {"agree": 51, "disagree": 0, "too_close_to_tell": 4}, "mean_difference": -0.0118, "mean_absolute_difference_as_percent_of_the_mean_size": 1.2, "mean_absolute_difference_in_changes_between_members_as_percent_of_their_mean_size": 5.7}, "RPBE against rev-vdW-DF2": {"on_each_member's_sign": {"agree": 11, "disagree": 0}, "on_each_pair's_order": {"agree": 50, "disagree": 2, "too_close_to_tell": 3}, "mean_difference": 2.61, "mean_absolute_difference_as_percent_of_the_mean_size": 57.1, "mean_absolute_difference_in_changes_between_members_as_percent_of_their_mean_size": 20.3}}}]}